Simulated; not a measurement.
{"formula": "HfFe4Rh", "space_group": "F-43m", "property": "magnetocrystalline anisotropy and orbital moments", "method": {"name": "r²SCAN with spin–orbit coupling, by second variation with a local stand-in for r²SCAN's exchange–correlation kernel in the spins' response", "program": "dft", "known_error": "We haven't tested its orbital moments against measurements."}, "notes": ["Orbital moments are means over a site's atoms, within atomic spheres, in second variation, and positive where parallel to the atom's spin.", "The finest k-mesh has 512 points, with 57 empty bands and a smearing of 0.1 eV.", "The remaining notes are on the crystal's structure and ground state.", "r²SCAN puts the magnetic metals Cr, Fe and Co too low in energy beside many of their compounds, so one that has been made can seem unstable, most of all where that element is among its competing phases.", "The magnetic orders were compared without spin–orbit coupling, which is strong on Rh, and can change which is lowest.", "r²SCAN can give a metal moments that are too large, or that the real one lacks, and can choose the wrong order."], "values": {"anisotropy_constant_MJ_per_m3": null, "spin_magnetisation_T": 1.49, "orbital_moments_μB": {"spins along a": {"Hf": -0.032, "Fe": 0.049, "Rh": 0.094}}}, "structure": {"cell": {"a": 6.873}, "sites": [["Hf", "4a", 0, 0, 0], ["Fe", "16e", 0.6246, 0.6246, 0.6246], ["Rh", "4c", 0.25, 0.25, 0.25]], "relaxed_in": "r²SCAN", "starting_structure": "a calculated one from the Alexandria database"}, "ground_state": {"method": "r²SCAN", "program": "dft", "energy_above_hull_meV_per_atom": 99, "magnetic_order": "ferromagnetic"}, "notes_on_the_results": {"notes": ["Spin–orbit coupling is added to the collinear state by second variation. In r²SCAN the spin moments within atomic spheres are Hf −0.41, Fe 2.68, Rh 0.89 μB.", "The crystal and its order are cubic, so to second order in the coupling no direction is favoured. The fourth-order constant that is left isn't calculated. In a metal it is usually some hundredths of a MJ/m³, but can be much more where an atom has a large orbital moment."]}, "run_times": {"this_property": ["r²SCAN single point with force-theorem magnetic anisotropy (6 atoms, 8×8×8 k-mesh, spin-polarised): 74 s on 4 vCPUs (Intel Xeon)."]}}